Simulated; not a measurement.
{"formula": "Hf2Pd3Cu2", "space_group": "C2/m", "property": "orbital make-up of the electronic states", "method": {"name": "r²SCAN, with Löwdin's projections of the states", "program": "our DFT code", "known_error": "In our tests on 61 crystals, our DFT code and VASP agreed within 0.05 eV on a centre and 1 point on a share nine times in ten, but another choice of orbitals often changes a share by 10 to 60% of itself, and typically moves a centre by 0.1 eV, or by 0.3 for an early metal's d and 0.7 for a metal's p."}, "notes": ["Our DFT code projects the states on free atoms' orbitals, made orthogonal by Löwdin's method, and our own script averages over energy, so counts and shares are approximate.", "A shell's centre is the mean energy of the middle 80% of its filled states, over all its element's atoms, and its marks are the means around their 10% and 90% points. Its count includes its share of the bonds, so a formally empty shell has one too.", "Energies are from the Fermi level, and states are counted down to −12 eV, or −17 for Hf 5d. A shell may have gaps between its marks, so its centre is a mean and needn't be a level. Weight in a distant band can pull a mark far out, and the centre too.", "Densities of states are of both spins, and are converged to about 5%, except beside narrow peaks and in dips. Those at the Fermi level are averaged over about 0.1 eV, so beside a steep edge they take in its tail.", "The rest of the states lies in shells that aren't named, such as most elements' outer s, or in no orbital, as between the atoms. Most metals' empty p shells aren't projected on, so their neighbours' counts and shares take in part of that weight.", "These states are calculated without spin–orbit coupling, which would split Hf 5d."], "structure": {"cell": {"a": 9.009, "b": 3.858, "c": 6.257, "beta": 94.64}, "sites": [["Hf", "4i", 0.416, 0, 0.2708], ["Pd", "2a", 0, 0, 0], ["Pd", "4i", 0.2915, 0, 0.839], ["Cu", "4i", 0.134, 0, 0.4289]], "relaxed_in": "r²SCAN", "starting_structure": "a calculated one from the Alexandria database"}, "values": {"filled_shells": {"Hf 5d": {"electrons_per_atom": 3.0, "centre_eV": -3.02, "lower_mark_eV": -5.5, "upper_mark_eV": -0.6}, "Pd 4d": {"electrons_per_atom": 9.2, "centre_eV": -3.71, "lower_mark_eV": -5.4, "upper_mark_eV": -2.0}, "Cu 3d": {"electrons_per_atom": 9.7, "centre_eV": -3.32, "lower_mark_eV": -4.5, "upper_mark_eV": -2.3}}, "states_at_the_fermi_level_per_eV_per_atom": 0.36, "mean_states_per_eV_per_atom_in_ranges_from_the_fermi_level": {"−1.5 to 0 eV": 0.44, "−0.3 to 0 eV": 0.31, "0 to 0.3 eV": 0.37, "0 to 1.5 eV": 0.48}, "shares_at_the_fermi_level_percent": {"Hf 5d": 45, "Pd 4d": 13, "Cu 3d": 8, "the rest": 34}, "states_at_the_fermi_level_per_eV_per_atom_of_its_element": {"Hf 5d": 0.56, "Pd 4d": 0.11, "Cu 3d": 0.095}}, "ground_state": {"method": "r²SCAN", "program": "our DFT code", "energy_above_hull_meV_per_atom": 54, "magnetic_order": "none"}, "notes_on_the_results": {"notes": ["Within 1.5 eV of the Fermi level the density of states, per eV and atom and averaged over about 0.1 eV, is highest (0.77) at +0.85 eV. Within 1.5 eV of the Fermi level it is lowest (0.27) at −0.35 eV."]}, "run_times": {"this_property": ["Our DFT code, r²SCAN single point with density of states (7 atoms, 600 k-points, 3,971-point k-mesh for the density of states): 47 s on 16 vCPUs (AMD EPYC)."]}}